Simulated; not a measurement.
{"formula": "CaCu2SnS4", "space_group": "I-42m", "property": "band gap under pressure", "method": {"name": "r²SCAN, from cells of slightly less and more volume with the shape and atoms relaxed, at 0 K", "program": "dft", "known_error": "In our tests of r²SCAN on nine mostly stiff crystals without moments, the gap's dE/d ln V was on average 1.0 eV from the measured one and its dE/dP 7 meV per GPa, though a soft crystal's error per GPa can be many times that."}, "notes": ["The slopes leave out spin–orbit coupling, which can change them.", "The remaining notes are on the crystal's structure and ground state.", "r²SCAN puts Cu's and Ag's filled d levels too high, so such a compound's gap is typically 0.6 to 1.1 eV too narrow, and can close."], "structure": {"cell": {"a": 5.885, "c": 10.251}, "sites": [["Ca", "2a", 0, 0, 0], ["Cu", "4d", 0, 0.5, 0.25], ["Sn", "2b", 0, 0, 0.5], ["S", "8i", 0.2279, 0.2279, 0.3539]], "relaxed_in": "r²SCAN", "starting_structure": "a calculated one from the Alexandria database"}, "values": {"gap_slope_with_pressure_meV_per_GPa": 59.9, "gap_slope_with_log_volume_eV": -3.63, "least_direct_gap_slope_with_log_volume_eV": -3.63, "hydrostatic_bulk_modulus_GPa": 60.7}, "ground_state": {"method": "r²SCAN", "program": "dft", "energy_above_hull_meV_per_atom": 93, "band_gap_eV": 0.98, "band_gap_with_spin_orbit_eV": 0.98, "magnetic_order": "none"}, "notes_on_the_results": {"notes": ["With 2% less and more volume (steps of 0.02 in ln V), and the shape and atoms relaxed, the pressure changes by +1.25 and −1.18 GPa, which is a bulk modulus of 60.7 GPa. Each 1% of volume changes a by 0.12% and c by 0.75%.", "The r²SCAN gap changes by +73 meV when squeezed and by −72 meV when stretched, so dE/d ln V is −3.63 eV and dE/dP is 59.9 meV per GPa.", "The gap stays direct, so the least direct gap has nearly the same slope."]}, "run_times": {"this_property": ["r²SCAN relaxation in a fixed cell, 7 runs (8 atoms, 245 k-points): from 12 s (1 step) to 34 s (4 steps) on 4 vCPUs (AMD EPYC), summing to 2.1 min.", "r²SCAN single point with band energies, 3 runs (8 atoms, bands at 37 k-points): from 9 s (75 k-points) to 11 s (147 k-points) on 4 vCPUs (AMD EPYC), summing to 31 s.", "Together these used 11 vCPU-minutes."]}}